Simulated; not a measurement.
{"formula": "MgFeRh14", "space_group": "P4/mmm", "property": "electric field gradients and quadrupole couplings", "method": {"name": "r²SCAN", "program": "dft", "known_error": "In our tests on 74 crystals, none a known magnet or with a U, 83 quadrupole couplings lay typically 10% from the measured ones, but small ones can be far off, and in four salts with nearly degenerate d orbitals Fe's Mössbauer splittings were mostly 1.6 to 3 times too large."}, "notes": ["The gradients are for atoms at rest. Vzz is the tensor's principal value of largest size. A coupling is the size of eQVzz/h, for the isotope's tabulated quadrupole moment Q (Stone, IAEA, INDC(NDS)-0833, 2021). A site's number counts its element's sites in the structure's order.", "The gradients are those of the magnetic state, whose order, uneven filling of the orbitals or slight distortion can give a site a gradient or an asymmetry that the structure's symmetry forbids. Where it makes a site's atoms differ, the largest is given. An NQR line leaves out the hyperfine field of that order, which would split it.", "The remaining notes are on the crystal's structure and ground state.", "r²SCAN puts the magnetic metals Cr, Fe and Co too low in energy beside many of their compounds, so one that has been made can seem unstable, most of all where that element is among its competing phases.", "r²SCAN can give a metal moments that are too large, or that the real one lacks, and can choose the wrong order."], "caution": "Some of these results are doubtful; see the notes after them.", "structure": {"cell": {"a": 5.37, "c": 7.642}, "sites": [["Mg", "1a", 0, 0, 0], ["Fe", "1c", 0.5, 0.5, 0], ["Rh", "1b", 0, 0, 0.5], ["Rh", "1d", 0.5, 0.5, 0.5], ["Rh", "2e", 0, 0.5, 0.5], ["Rh", "2f", 0, 0.5, 0], ["Rh", "8r", 0.2524, 0.2524, 0.2529]], "relaxed_in": "r²SCAN", "starting_structure": "a calculated one from the Alexandria database"}, "values": {"sites": {"Mg": {"Vzz_1e21_V_per_m2": 0.08, "asymmetry": 0.0, "Vzz_axis": "along c", "isotope": "25Mg", "quadrupole_coupling_size_MHz": 0.371, "highest_NQR_line_MHz": 0.111}, "Fe": {"Vzz_1e21_V_per_m2": -0.65, "asymmetry": 0.0}, "Rh1": {"Vzz_1e21_V_per_m2": null}, "Rh2": {"Vzz_1e21_V_per_m2": 0.67, "asymmetry": 0.0}, "Rh3": {"Vzz_1e21_V_per_m2": -1.28, "asymmetry": 0.08}, "Rh4": {"Vzz_1e21_V_per_m2": 1.54, "asymmetry": 0.14}, "Rh5": {"Vzz_1e21_V_per_m2": -0.79, "asymmetry": 0.49}}}, "ground_state": {"method": "r²SCAN", "program": "dft", "energy_above_hull_meV_per_atom": 30, "magnetic_order": "antiferromagnetic"}, "notes_on_the_results": {"notes": ["In 10²¹ V/m², Vzz comes out as −0.14 (asymmetry 0.00) at Rh1. That isn't given as a value, since it changes much with the k-points.", "At Fe, Rh2, Rh3, Rh4 and Rh5, a coarser mesh of k-points may change the gradient by up to a quarter, or by 0.04 × 10²¹ V/m² where it is small."]}, "run_times": {"this_property": ["r²SCAN single point with electric field gradients, 2 runs (32 atoms, spin-polarised): 64 s (128 k-points) and 96 s (250 k-points) on 16 vCPUs (Intel Xeon)."]}}